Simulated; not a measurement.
{"formula": "Cu3Si", "space_group": "Pmmn", "property": "surface energy and work function", "of": {"face": "(0 0 1)", "termination": "2 Cu, with Si at 0.68 Å beneath it as cut"}, "method": {"name": "r²SCAN on a slab", "program": "dft", "known_error": "In our r²SCAN tests, work functions were 0.2 eV too low on average and up to 0.7 (37 faces of 16 crystals), and five elements' mean surface energies within 21% of measurement; compounds' are untested."}, "notes": ["The surface stress is rough: in our test on one face of a metal, it went from 0.8 to 1.9 N/m with the mesh and the thickness.", "The cut breaks 38.2 Cu–Cu (2.52 to 2.61 Å) and 19.1 Cu–Si (2.51 Å) bonds per nm², for the two new faces together.", "The slab is bare and stoichiometric. A learned potential (PET-OMat) chose its cut and starting positions, from which r²SCAN relaxed it. A reconstruction may have been missed, and no other thickness was tried."], "structure": {"origin_choice": 2, "cell": {"a": 4.083, "b": 5.134, "c": 4.44}, "sites": [["Cu", "2a", 0.25, 0.25, 0.1528], ["Cu", "4e", 0.25, 0.0008, 0.666], ["Si", "2b", 0.25, 0.75, 0.1816]], "relaxed_in": "r²SCAN", "starting_structure": "a calculated one from the Alexandria database", "slab": {"atoms": 24, "thickness_A": 13.3, "surface_cell": {"a": 4.08, "b": 5.13, "gamma": 90.0}}}, "values": {"surface_energy_J_per_m2": 1.2, "work_function_eV": 4.58, "tensile_surface_stress_averaged_over_directions_N_per_m": 1.3, "outer_atoms_move_out_from_slab_middle_A": {"Cu": -0.2}}, "ground_state": {"method": "r²SCAN", "program": "dft", "energy_above_hull_meV_per_atom": 12, "magnetic_order": "none"}, "notes_on_the_results": {"notes": ["Another cut of this face gives 1.29 J/m²."]}, "run_times": {"this_property": ["The learned potential PET-OMat, first guess at the structure, which DFT may not use (8 atoms): 10 s on 4 vCPUs (AMD EPYC).", "The learned potential PET-OMat, screening and relaxations of candidate slabs, 3 runs (at most 112 atoms): from 25 s (1 face) to 2.5 min (12 faces) on 16 vCPUs (AMD EPYC), summing to 4.0 min.", "r²SCAN relaxation in a fixed cell, 6 runs (cell with vacuum): from 22 s (24 atoms, 72 k-points, 4 steps) to 2.4 min (48 atoms, 45 k-points, 6 steps) on 16 vCPUs (AMD EPYC), summing to 5.5 min.", "r²SCAN single point, 10 runs: from 9 s (8 atoms, 2,310 k-points) to 2.8 min (48 atoms, 98 k-points, cell with vacuum) on 16 vCPUs (AMD EPYC), summing to 8.0 min.", "Together these used 4.7 vCPU-hours.", "These runs were for 6 cuts of its faces together."]}}